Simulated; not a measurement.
{"formula": "Ti3GaC", "space_group": "C2/m", "property": "orbital make-up of the electronic states", "method": {"name": "r²SCAN, with Löwdin's projections of the states", "program": "our DFT code", "known_error": "In our tests on 61 crystals, our DFT code and VASP agreed within 0.05 eV on a centre and 1 point on a share nine times in ten, but another choice of orbitals often changes a share by 10 to 60% of itself, and typically moves a centre by 0.1 eV, or by 0.3 for an early metal's d and 0.7 for a metal's p."}, "notes": ["Our DFT code projects the states on free atoms' orbitals, made orthogonal by Löwdin's method, and our own script averages over energy, so counts and shares are approximate.", "A shell's centre is the mean energy of the middle 80% of its filled states, over all its element's atoms, and its marks are the means around their 10% and 90% points. Its count includes its share of the bonds, so a formally empty shell has one too.", "Energies are from the Fermi level, and states are counted down to −17 eV. A shell may have gaps between its marks, so its centre is a mean and needn't be a level. Weight in a distant band can pull a mark far out, and the centre too.", "Densities of states are of both spins, and are converged to about 5%, except beside narrow peaks and in dips. Those at the Fermi level are averaged over about 0.1 eV, so beside a steep edge they take in its tail.", "The rest of the states lies in shells that aren't named, such as most elements' outer s, or in no orbital, as between the atoms. Most metals' empty p shells aren't projected on, so their neighbours' counts and shares take in part of that weight."], "caution": "The crystal's structure or ground state is in some doubt; see the notes after the results.", "values": {"filled_shells": {"Ti 3d": {"electrons_per_atom": 2.8, "centre_eV": -1.76, "lower_mark_eV": -5.4, "upper_mark_eV": -0.3}, "Ga 4s": {"electrons_per_atom": 1.2, "centre_eV": -6.74, "lower_mark_eV": -9.0, "upper_mark_eV": -3.2}, "Ga 4p": {"electrons_per_atom": 2.5, "centre_eV": -2.7, "lower_mark_eV": null, "upper_mark_eV": -1.0}, "C 2p": {"electrons_per_atom": 3.4, "centre_eV": -3.47, "lower_mark_eV": -4.7, "upper_mark_eV": -2.1}}, "states_at_the_fermi_level_per_eV_per_atom": 0.67, "mean_states_per_eV_per_atom_in_ranges_from_the_fermi_level": {"−1.5 to 0 eV": 0.76, "−0.3 to 0 eV": 0.76, "0 to 0.3 eV": 0.61, "0 to 1.5 eV": 0.64}, "shares_at_the_fermi_level_percent": {"Ti 3d": 86, "Ga 4p": 5, "C 2p": 2, "the rest": 6}, "states_at_the_fermi_level_per_eV_per_atom_of_its_element": {"Ti 3d": 0.96, "Ga 4s": 0.01, "Ga 4p": 0.17, "C 2p": 0.068}}, "structure": {"cell": {"a": 10.648, "b": 3.112, "c": 8.849, "beta": 104.41}, "sites": [["Ti", "4i", 0.1042, 0, 0.1673], ["Ti", "4i", 0.1864, 0, 0.612], ["Ti", "4i", 0.3513, 0, 0.0972], ["Ga", "4i", 0.464, 0, 0.6223], ["C", "4i", 0.269, 0, 0.8536]], "relaxed_in": "r²SCAN", "starting_structure": "a calculated one from the Alexandria database"}, "ground_state": {"method": "r²SCAN", "program": "our DFT code", "energy_above_hull_meV_per_atom": 78, "magnetic_order": "none"}, "notes_on_the_results": {"notes": ["Part of Ga 4p lies far down, among the s bands, which pull its lower mark down to −6.6 eV, so that isn't given as a value.", "Within 1.5 eV of the Fermi level the density of states, per eV and atom and averaged over about 0.1 eV, is highest (0.89) at −1.25 eV. Within 1.5 eV of the Fermi level it is lowest (0.52) at −1.45 eV.", "The remaining notes are on the crystal's structure and ground state.", "The crystal lies 78 meV per atom above another structure of this formula, one from OQMD in space group Cmcm."]}, "run_times": {"this_property": ["Our DFT code, r²SCAN single point with density of states (10 atoms, 576 k-points, 3,872-point k-mesh for the density of states): 48 s on 16 vCPUs (Intel Xeon)."]}}